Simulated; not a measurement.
{"formula": "SrPd4In", "space_group": "F-43m", "property": "relaxed structure and formation energy", "method": {"name": "r²SCAN", "program": "dft", "known_error": "On alloys and other crystals with few anions or none in our tests, it missed measured formation enthalpies by 0.05 eV per atom and volumes by 1.5% on average. Its competing phases and elements may have used any of our builds. Put on one zero, their energies agreed within 0.13 meV per atom in nine of ten, but about one magnetic run in fifty ended in another state."}, "notes": ["A learned potential took the relaxation's first steps, and DFT finished it. No distortion of lower symmetry was looked for, except any that an order of spins or orbitals brings, so the crystal may be unstable against one.", "The hull is built from a list of measured and predicted phases of these elements, in the same method. Most of those were relaxed by a learned potential and then loosely by DFT, which in a few left the potential's cell as it was.", "In our tests the cohesive energies of 22 transition metals missed by 0.4 eV per atom on average, and a compound carries its elements' errors in proportion.", "The states at the Fermi level are averaged over about 0.1 eV.", "The formation energy is relative to fcc Sr (ferromagnetic in r²SCAN, unlike the real metal; the moments lower that metal by about 8 meV per Sr atom), fcc Pd (ferromagnetic in r²SCAN, unlike the real metal; the moments lower that metal by about 10 meV per Pd atom) and tetragonal In.", "Our list of phases has no other structure of this formula, so none was compared."], "values": {"formation_energy_eV_per_atom": -0.526, "energy_above_hull_meV_per_atom": 88, "cohesive_energy_eV_per_atom": 3.96, "band_gap_eV": 0.0, "states_at_fermi_level_per_eV_per_atom": 0.44, "unenhanced_sommerfeld_coefficient_mJ_per_K2_per_mol_of_atoms": 1.04, "density_g_per_cm3": 9.23, "volume_Å3_per_atom": 18.83, "magnetic_order": "none", "dimensions_of_bonding": 3, "is_polar": false, "nearest_neighbours_Å": {"Pd–Pd": 2.7, "Pd–In": 3.18, "Sr–Pd": 3.18}, "neighbours": {"Sr": "12 Pd at 3.18 Å and 4 In at 3.32 Å", "Pd": "6 Pd (3 at 2.70 and 3 at 2.73 Å), 3 In at 3.18 Å and 3 Sr at 3.18 Å [icosahedron]", "In": "12 Pd at 3.18 Å and 4 Sr at 3.32 Å"}, "lowest_mixture_of_other_formulas": [{"formula": "Pd2In", "space_group": "Pnma", "share_of_atoms": 0.5, "formation_energy_eV_per_atom": -0.566, "structure_is_from": "the Materials Project"}, {"formula": "SrPd2", "space_group": "Fd-3m", "share_of_atoms": 0.5, "formation_energy_eV_per_atom": -0.661, "structure_is_from": "the Materials Project"}], "energy_above_that_mixture_meV_per_atom": 88}, "structure": {"cell": {"a": 7.674}, "sites": [["Sr", "4a", 0, 0, 0], ["Pd", "16e", 0.6242, 0.6242, 0.6242], ["In", "4c", 0.25, 0.25, 0.25]], "relaxed_in": "r²SCAN", "before_relaxation": {"source": "a calculated one from the Alexandria database", "space_group": "F-43m", "cell": {"a": 7.751}, "sites": [["Sr", "4a", 0, 0, 0], ["Pd", "16e", 0.6243, 0.6243, 0.6243], ["In", "4c", 0.25, 0.25, 0.25]]}}, "notes_on_the_results": {"notes": ["No lower state came from starting with parallel spins."]}, "run_times": {"relaxation_and_ground_state": ["The learned potential PET-MAD, first guess at the structure, which DFT may not use (6 atoms): 10 s on 4 vCPUs (AMD EPYC).", "r²SCAN single point, 5 runs (6 atoms): from 3 s (7×7×7 k-mesh, light settings) to 7 s (7×7×7 k-mesh, spin-polarised, light settings) on 4 vCPUs (AMD EPYC), summing to 27 s.", "r²SCAN relaxation (6 atoms, 7×7×7 k-mesh, 4 steps): 8 s on 4 vCPUs (AMD EPYC).", "r²SCAN single point with band energies (6 atoms, 432 k-points, bands at 72 k-points): 8 s on 4 vCPUs (AMD EPYC).", "Together these used 3.5 vCPU-minutes."]}}